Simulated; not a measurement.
{"formula": "MgFeW2N4", "space_group": "P2_1/m", "property": "relaxed structure and formation energy", "method": {"name": "r²SCAN", "program": "our DFT code", "known_error": "On magnetic metals in our tests, it missed measured formation enthalpies by 0.08 eV per atom and volumes by 2% on average. Its competing phases and elements may have used any of our builds. Put on one zero, their energies agreed within 0.13 meV per atom in nine of ten, but about one magnetic run in fifty ended in another state."}, "notes": ["A learned potential took the relaxation's first steps, and DFT finished it. No distortion of lower symmetry was looked for, except any that an order of spins or orbitals brings, so the crystal may be unstable against one.", "The values with spin–orbit coupling rest on a further run, with no atom moved and the spins started along c. All the others leave it out. In our tests on six compounds, our DFT code and VASP differed by 0.01 eV per atom on average in the coupling's effect on the formation energy.", "The hull is built from a list of measured and predicted phases of these elements, in the same method. Most of those were relaxed by a learned potential and then loosely by DFT, which in a few left the potential's cell as it was.", "In our tests the cohesive energies of 22 transition metals missed by 0.4 eV per atom on average, and a compound carries its elements' errors in proportion.", "The states at the Fermi level are averaged over about 0.1 eV.", "A label such as W1 counts that element's sites, in the structure's order.", "Our list of phases has no other structure of this formula, so none was compared.", "r²SCAN can give a metal moments that are too large, or that the real one lacks, and can choose the wrong order."], "caution": "Some of these results are doubtful; see the notes after them.", "structure": {"cell": {"a": 4.994, "b": 2.889, "c": 10.965, "beta": 90.82}, "sites": [["Mg", "2e", 0.2497, 0.25, 0.0001], ["Fe", "2e", 0.2214, 0.25, 0.5009], ["W", "2e", 0.243, 0.25, 0.7513], ["W", "2e", 0.2587, 0.25, 0.2489], ["N", "2e", 0.5871, 0.25, 0.1284], ["N", "2e", 0.5947, 0.25, 0.3675], ["N", "2e", 0.9059, 0.25, 0.6342], ["N", "2e", 0.9124, 0.25, 0.8716]], "relaxed_in": "r²SCAN", "before_relaxation": {"source": "a calculated one from the Open Quantum Materials Database", "space_group": "P-3m1", "cell": {"a": 2.889, "c": 10.92}, "sites": [["Mg", "1a", 0, 0, 0], ["Fe", "1b", 0, 0, 0.5], ["W", "2c", 0, 0, 0.2508], ["N", "2d", "1/3", "2/3", 0.1287], ["N", "2d", "1/3", "2/3", 0.37]]}}, "values": {"formation_energy_eV_per_atom": -0.69, "energy_above_hull_meV_per_atom": 49, "cohesive_energy_eV_per_atom": 5.87, "band_gap_eV": 0.0, "states_at_fermi_level_per_eV_per_atom": 0.08, "unenhanced_sommerfeld_coefficient_mJ_per_K2_per_mol_of_atoms": 0.2, "density_g_per_cm3": 10.58, "volume_Å3_per_atom": 9.89, "magnetic_order": "ferromagnetic", "kind_of_order_is_decided_in_this_method": false, "net_moment_μB_per_formula_unit": 3.94, "formation_energy_with_spin_orbit_eV_per_atom": -0.673, "band_gap_with_spin_orbit_eV": 0.0, "states_at_fermi_level_with_spin_orbit_per_eV_per_atom": 0.09, "dimensions_of_bonding": 3, "is_polar": false, "nearest_neighbours_Å": {"W–N": 2.1, "Fe–N": 2.16, "Mg–N": 2.18}, "neighbours": {"Mg": "6 N at 2.18 Å [MgN₆ octahedron, angles 83 to 97°]", "Fe": "6 N (3 at 2.16, 2 at 2.23 and 1 at 2.39 Å), 4 Fe (2 at 2.64 and 2 at 2.89 Å) and 2 W at 2.75 and 2.77 Å [FeN₆ octahedron, uneven bonds, angles 79 to 105°]", "W1 and W2": "6 N at 2.10 to 2.13 Å, 1 Mg at 2.73 Å, 1 Fe at 2.75 to 2.77 Å and 6 W at 2.88 to 2.89 Å [WN₆ trigonal prism]", "N1 and N4": "3 W at 2.12 to 2.13 Å and 3 Mg at 2.18 Å", "N2 and N3": "3 W at 2.10 to 2.11 Å and 3 Fe at 2.16 to 2.39 Å"}, "shortest_distances_of_other_pairs_Å": {"Mg–Mg": 2.88}, "lowest_mixture_of_other_formulas": [{"formula": "FeWN2", "space_group": "P6_3/mmc", "share_of_atoms": 0.5, "formation_energy_eV_per_atom": -0.403, "structure_is_from": "the Materials Project"}, {"formula": "MgWN2", "space_group": "P6_3/mmc", "share_of_atoms": 0.5, "formation_energy_eV_per_atom": -1.075, "structure_is_by_analogy": true}], "energy_above_that_mixture_meV_per_atom": 49}, "notes_on_the_results": {"notes": ["The crystal's relaxation began in space group P-3m1 with 8 atoms in the primitive cell, and didn't keep that symmetry.", "Through its 6 N, Mg shares faces with 2 W, edges with 6 Mg, and corners with 12 W. Through its 6 N, Fe shares faces with 2 W, edges with 6 Fe, and corners with 12 W. Through its 6 N, each W shares faces with 1 Mg and 1 Fe, edges with 6 W, and corners with 6 Mg and 6 Fe.", "The formation energy is relative to hcp Mg, ferromagnetic bcc Fe, bcc W and N₂ molecules.", "The magnetic order is undecided, since an order that lay near or below parallel spins in rougher runs has no final run on this structure.", "It has no gap, as the valence and conduction bands overlap, by at least 0.53 eV.", "With spin–orbit coupling it has no gap, as the valence and conduction bands, of both spins together, overlap by at least 0.54 eV. Without it there is none, as they overlap by at least 0.53 eV. The two overlaps come from different k-points, so a change in them needn't all be the coupling's.", "Without a U, r²SCAN may turn an insulating nitride with moments into a metal: in our tests HSE06 opened a gap of over 0.3 eV in 12 of 40 such metals."]}, "run_times": {"relaxation_and_ground_state": ["The learned potential PET-OMat, first guess at the structure, which DFT may not use (8 atoms): 9 s on 4 vCPUs (Intel Xeon).", "Our DFT code, r²SCAN single point, 3 runs (8 atoms, spin-polarised): from 11 s (144 k-points) to 30 s (784 k-points, light settings) on 4 vCPUs, summing to 64 s.", "Our DFT code, r²SCAN single point, 7 runs (spin-polarised): from 10 s (16 atoms, 392 k-points, light settings) to 68 s (32 atoms, 192 k-points, light settings) on 16 vCPUs (AMD EPYC), summing to 3.3 min.", "Our DFT code, r²SCAN relaxation (8 atoms, 676 k-points, spin-polarised, 6 steps): 42 s on 16 vCPUs (AMD EPYC).", "Our DFT code, r²SCAN single point (8 atoms, 784 k-points, light settings): 7 s on 4 vCPUs (Intel Xeon).", "Our DFT code, r²SCAN single point, 6 runs (spin-polarised): from 16 s (16 atoms, 392 k-points, light settings) to 81 s (32 atoms, 576 k-points) on 16 vCPUs, summing to 4.2 min.", "Our DFT code, r²SCAN relaxation, 5 runs (32 atoms, spin-polarised): from 20 s (120 k-points, 2 steps) to 99 s (576 k-points, 2 steps) on 16 vCPUs, summing to 4.2 min.", "Our DFT code, r²SCAN single point with band energies, 5 runs (16 atoms, 540 k-points, spin-polarised): from 22 s (bands at 39 k-points) to 75 s (bands at 15 k-points) on 16 vCPUs, summing to 3.0 min.", "Our DFT code, r²SCAN single point with density of states (16 atoms, 150 k-points, 1,200-point k-mesh for the density of states, spin-polarised): 27 s on 16 vCPUs (Intel Xeon).", "Our DFT code, r²SCAN+SOC single point with density of states (16 atoms, 150 k-points, 1,200-point k-mesh for the density of states): 63 s on 16 vCPUs (AMD EPYC).", "Our DFT code, r²SCAN+SOC single point with band energies (16 atoms, 150 k-points, bands at 21 k-points): 23 s on 16 vCPUs (AMD EPYC).", "Together these used 4.7 vCPU-hours."]}}